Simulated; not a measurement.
{"layers_of": "iPr-amd", "formula": "C8H17N2", "series": "Only the coverage changes.", "abbreviations": {"iPr-amd": "N,N'-diisopropylacetamidinate, C8H17N2"}, "face": "CoSi₂(110)", "about": "Part of a network of reactions for the thermal atomic layer deposition of CoSi2 on itself. The slab was cut from the crystal at rev-vdW-DF2's lattice (a = 5.349 Å), and is 7.6 Å thick, with its lowest 60% of atoms held and Co and Si outermost. In rev-vdW-DF2 its surface energy is 16% above that of the lowest face that was tried, (111), at chemical potentials midway between those of the film's equilibria with its two neighbouring solids. In rev-vdW-DF2's tests of this slab with Cl, CO and an adatom, a finer k-mesh than the energies' moved an energy of adsorption by up to 0.03 eV (1.8%), a wider cell (where the site was the same) by 0.02 eV (1.3%), and more held layers by 0.03 eV (1.8%), where the percentages are of those energies' mean size.", "method": "Plane-wave PAW DFT in our DFT code. rev-vdW-DF2 made the structures and vibrations, from starts that learned potentials proposed, and r²SCAN+rVV10, optB88-vdW and RPBE are single points on those structures. optB88-vdW is close kin to rev-vdW-DF2, so their agreement shows little. RPBE has no dispersion, so it binds large fragments too weakly, to the slab and to each other. A star marks what is adsorbed. Energies are electronic, with no zero-point energy unless they say so. PET-MAD ran with D3 dispersion. The slab is Co40Si80, with its lowest 72 atoms held, in a cell of 1.62 nm² by 25 Å, with a dipole correction. Its k-mesh is 2×2 shifted for structures and 2×2 shifted for energies, which are extrapolated from a Gaussian smearing of 0.2 eV. Each energy had a search for lower electronic states. rev-vdW-DF2's also tested for a magnet, and the other methods have spin only where it found one. Each layer is the lowest that was found with every copy whole and touching the slab, and with no atom of the slab over about 1.8 Å from its site. It has to repeat with the cell, so an order that doesn't fit is missed. Copies may not come within bonding distance, of about 1.25 single bonds, except by metal, Si or B atoms, or as bare P. Nothing here tests a layer against breaking up, or against a compound of the film. The cell holds only a few copies, and some counts can't pack evenly in it. So where the binding jumps, and by how much, depends on the cell as well as on the ligand. ", "known_errors": ["Against 9 binding energies of H, O and small molecules on Ru, Rh and Ir, derived from measurements, the mean absolute error was 0.33 eV (29% of the mean size) in rev-vdW-DF2, 0.49 (43%) in r²SCAN+rVV10, 0.33 (29%) in optB88-vdW and 0.29 (25%) in RPBE. In rev-vdW-DF2, all of them were too strong. RPBE's error is mostly that of NH₃ and two alkanes, which it binds too weakly or not at all. In rev-vdW-DF2, 7 differences between them of over 0.2 eV (0.61 on average) were 25% off, and 100% had the right sign. So rev-vdW-DF2 missed our pass mark (0.2 eV and 25%, with differences under 50% off and 85% right in sign). Trends between faces are barely tested. No measured case had a halogen, a precursor or a large ligand, or was on Mo or a compound.", "Against the 7 densest layers seen in vacuum on Ru and Rh, the mean absolute error was 0.10 of a layer (17% of the mean size) in rev-vdW-DF2, 0.14 (23%) in r²SCAN+rVV10, 0.10 (17%) in optB88-vdW and 0.08 (14%) in RPBE. Ours end where one more molecule binds by under 30 kT, partly at assumed temperatures, and Cl's and Br's were 56% and 31% too dense in rev-vdW-DF2, though slow sticking may limit the measured ones. Against 2 measured falls of binding with coverage on Ru, the mean absolute error was 0.18 eV (41% of the mean size) in rev-vdW-DF2, 0.15 (34%) in r²SCAN+rVV10, 0.18 (40%) in optB88-vdW and 0.07 (16%) in RPBE. So rev-vdW-DF2 met our pass mark (20% in the layers, and 0.2 eV and 50% in the falls). No measured case was of a large ligand, or on Mo or a compound.", "For 42 random fragments and faces, a search twice as long from another seed differed by 0.010 eV a copy on average over 216 counts (4% of their mean change with coverage), and 0.24 at worst, where no atom of the slab had moved by over 0.8 Å. Where one had, it was 0.037 eV a copy on average over 69 counts (11% of their mean change with coverage), and 0.23 at worst.", "In 54 random cases with no spin in the narrower cells, VASP's r²SCAN+rVV10 gave the changes in a copy's mean energy with coverage within 0.011 eV of this program's on average (2.4% of their mean size), and 0.05 eV at worst."], "search": "At each count the learned potential PET-MAD began 64 to 96 relaxations, of ordered and random arrangements and of changes to the lowest. Another learned potential also ranked the lowest, with short anneals. DFT relaxed up to 5 of each count, and a lower one may exist.", "reaction": "8 CH4(g) + 2 NH3(g) → iPr-amd* + 10.5 H2(g)", "how_to_read": "A further copy's energy is the mean for those added since the row before. Structures have z from the clean slab's highest atom, and leave out H. Distances between copies leave out H.", "clean_face_in_rev-vdW-DF2": {"sides_Å": [[13.1, 0.0], [-4.37, 12.35]], "repeats_of_its_smallest_cell": 8, "work_function_eV": 5.1, "highest_atoms_Å": "Co 7.64 6.18 -1.94; Co 1.09 6.18 -1.94; Co 5.46 3.09 -1.93; Co 9.83 0.00 -1.94; Co -1.09 3.09 -1.93; Co 3.28 0.00 -1.93; Co 3.28 9.26 -1.94; Co -3.28 9.26 -1.93; Si 9.84 6.94 -1.88; Si 3.29 6.94 -1.88; Si 7.66 3.85 -1.88; Si 12.02 0.76 -1.88; Si 1.10 3.85 -1.88; Si 5.47 0.76 -1.88; Si 5.47 10.03 -1.88; Si -1.08 10.03 -1.88; Si 7.63 8.50 -1.88; Si 1.08 8.50 -1.88; Si 5.45 5.41 -1.88; Si 9.81 2.32 -1.88; Si -1.10 5.41 -1.88; Si 3.26 2.33 -1.88; Si 3.26 11.59 -1.88; Si -3.29 11.59 -1.88; Co 6.55 9.26 0.00; Co 0.00 9.26 0.00; Co 4.37 6.18 0.00; Co 8.74 3.09 0.00; Co -2.18 6.18 0.00; Co 2.18 3.09 0.00; Co 6.55 0.00 0.00; Co 0.00 0.00 0.00; Si 6.56 6.94 -0.04; Si 0.01 6.94 -0.04; Si 4.38 3.86 -0.04; Si 8.75 0.76 -0.04; Si 10.93 3.85 -0.04; Si 2.19 0.77 -0.05; Si 2.20 10.03 -0.04; Si 8.75 10.03 -0.04; Si 8.72 5.41 -0.04; Si 2.17 5.42 -0.04; Si 6.54 2.32 -0.04; Si 6.54 11.59 -0.04; Si -0.01 2.32 -0.04; Si 0.00 11.58 -0.05; Si 4.35 8.50 -0.04; Si -2.20 8.50 -0.04"}, "layers": [{"copies": 1, "per_nm²": 0.6, "each_further_copy_eV": {"rev-vdW-DF2": 5.06, "r²SCAN+rVV10": 5.77, "optB88-vdW": 4.86, "RPBE": 8.41, "range": "3.55 eV, 59% of their mean size (0.91 eV without RPBE)", "signs": "agree"}, "in_rev-vdW-DF2": {"copies_by_their_bonds": {"N to 1 Co; N to 1 Si": 1}, "bonds_to_the_slab_Å": {"N–Co": "1.97", "N–Si": "1.84"}, "mean_bader_charge_e": -0.66, "work_function_eV": 4.16, "largest_move_of_a_slab_atom_Å": 0.24, "structure_Å": "C -0.51 6.20 4.15; C -0.74 6.30 2.66; N -1.88 5.94 2.10; C -3.01 5.40 2.92; C -3.79 6.51 3.63; C -2.69 4.17 3.79; N 0.26 6.78 1.87; C 1.54 7.34 2.40; C 2.41 6.35 3.20; C 1.37 8.69 3.10"}}, {"copies": 2, "per_nm²": 1.2, "each_further_copy_eV": {"rev-vdW-DF2": 5.15, "r²SCAN+rVV10": 5.87, "optB88-vdW": 4.89, "RPBE": 8.69, "range": "3.80 eV, 62% of their mean size (0.98 eV without RPBE)", "signs": "agree"}, "mean_of_all_copies_eV": {"rev-vdW-DF2": 5.11, "r²SCAN+rVV10": 5.82, "optB88-vdW": 4.88, "RPBE": 8.55}, "in_rev-vdW-DF2": {"copies_by_their_bonds": {"N to 1 Co; N to 1 Si": 2}, "bonds_to_the_slab_Å": {"N–Co": "1.97 to 1.98", "N–Si": "1.84"}, "to_the_nearest_other_copy_Å": "4.01", "mean_bader_charge_e": -0.71, "work_function_eV": 3.58, "largest_move_of_a_slab_atom_Å": 0.25, "structure_Å": "C 1.65 -0.08 4.17; C 1.41 0.03 2.68; N 0.27 -0.36 2.12; C -0.82 -0.96 2.93; C -1.66 0.11 3.64; C -0.44 -2.17 3.80; N 2.40 0.52 1.89; C 3.65 1.14 2.43; C 4.56 0.20 3.23; C 3.42 2.49 3.11; C -0.53 6.09 4.16; C -0.77 6.20 2.68; N -1.90 5.82 2.12; C -3.00 5.21 2.93; C -3.84 6.28 3.65; C -2.62 4.00 3.79; N 0.22 6.70 1.89; C 1.47 7.31 2.42; C 2.39 6.38 3.22; C 1.24 8.66 3.11"}}, {"copies": 3, "per_nm²": 1.9, "each_further_copy_eV": {"rev-vdW-DF2": 6.43, "r²SCAN+rVV10": 6.96, "optB88-vdW": 6.23, "RPBE": 11.52, "range": "5.29 eV, 68% of their mean size (0.73 eV without RPBE)", "signs": "agree"}, "mean_of_all_copies_eV": {"rev-vdW-DF2": 5.55, "r²SCAN+rVV10": 6.2, "optB88-vdW": 5.33, "RPBE": 9.54}, "in_rev-vdW-DF2": {"copies_by_their_bonds": {"N to 1 Co; N to 1 Si": 1, "N to 1 Co; N to 2 Si": 1, "C to 1 Co; N to 1 Co and 1 Si; N to 1 Si": 1}, "bonds_to_the_slab_Å": {"C–Co": "1.99", "N–Co": "1.99 to 2.06", "N–Si": "1.76 to 2.07"}, "to_the_nearest_other_copy_Å": "3.43 to 3.47", "mean_bader_charge_e": -1.01, "work_function_eV": 3.16, "largest_move_of_a_slab_atom_Å": 0.28, "structure_Å": "C 5.29 1.70 4.04; C 5.79 1.44 2.63; N 5.86 0.23 2.11; C 5.43 -0.93 2.93; C 3.98 -0.89 3.45; C 6.48 -1.29 3.99; N 6.10 2.53 1.87; C 6.45 3.83 2.50; C 5.34 4.55 3.28; C 7.76 3.71 3.26; C 0.87 4.45 3.06; C 0.14 5.39 2.14; N 0.97 6.29 1.40; C 1.60 7.32 2.33; C 0.54 7.93 3.24; C 2.82 6.87 3.11; N -1.15 5.47 1.97; C -2.08 4.92 3.00; C -1.90 3.47 3.45; C -2.08 5.83 4.23; C 5.74 9.45 3.05; C 6.54 10.01 1.90; N 6.30 11.39 1.63; C 6.42 12.47 2.63; C 5.19 12.60 3.53; C 7.72 12.40 3.44; N 7.82 9.43 1.56; C 8.64 8.53 2.44; C 7.93 7.46 3.25; C 9.55 9.40 3.31"}}, {"copies": 4, "per_nm²": 2.5, "each_further_copy_eV": {"rev-vdW-DF2": 8.81, "r²SCAN+rVV10": 9.42, "optB88-vdW": 8.51, "RPBE": 14.31, "range": "5.80 eV, 57% of their mean size (0.91 eV without RPBE)", "signs": "agree"}, "mean_of_all_copies_eV": {"rev-vdW-DF2": 6.36, "r²SCAN+rVV10": 7.0, "optB88-vdW": 6.13, "RPBE": 10.73}, "in_rev-vdW-DF2": {"copies_by_their_bonds": {"N to 1 Co; N to 1 Si": 4}, "bonds_to_the_slab_Å": {"N–Co": "2.08", "N–Si": "1.85"}, "to_the_nearest_other_copy_Å": "3.12", "mean_bader_charge_e": -0.77, "work_function_eV": 2.79, "largest_move_of_a_slab_atom_Å": 0.25, "structure_Å": "C 6.95 11.69 4.24; C 7.22 11.88 2.75; N 6.19 11.70 1.89; C 4.94 11.05 2.35; C 5.18 9.64 2.88; C 4.09 11.91 3.27; N 8.44 12.20 2.30; C 9.49 12.05 3.35; C 10.88 11.97 2.79; C 9.49 13.10 4.49; C 2.58 5.51 4.24; C 2.86 5.70 2.75; N 1.83 5.53 1.89; C 0.57 4.87 2.35; C 0.81 3.46 2.88; C -0.28 5.73 3.27; N 4.07 6.02 2.30; C 5.12 5.88 3.35; C 6.51 5.80 2.79; C 5.12 6.92 4.49; C 6.96 2.46 4.24; C 7.23 2.63 2.75; N 6.20 2.46 1.89; C 4.96 1.78 2.34; C 5.23 0.36 2.82; C 4.10 2.60 3.28; N 8.45 2.95 2.30; C 9.50 2.80 3.35; C 10.89 2.71 2.79; C 9.50 3.84 4.50; C -1.77 8.64 4.24; C -1.50 8.81 2.75; N -2.53 8.63 1.89; C -3.77 7.95 2.34; C -3.50 6.53 2.82; C -4.64 8.77 3.28; N -0.29 9.13 2.30; C 0.77 8.97 3.35; C 2.15 8.88 2.78; C 0.77 10.02 4.49"}}], "denser_layers": "With 5 copies PET-MAD's relaxations left no such layer: two copies came within bonding distance (29 starts); a copy rose out of contact with the slab (2 starts); one of the slab's atoms left its site (1 start). DFT didn't try that count. Beyond 3 in the cell further copies bind over 3.5 eV more weakly than a lone one in rev-vdW-DF2, so those rows are forced packings. A real layer may saturate well before that.", "whether_the_methods_agree_on_further_copies": {"margin_eV": 0.05, "on_each_member's_sign": {"agree": 4, "disagree": 0}, "on_each_pair's_order": {"agree": 5, "disagree": 0, "too_close_to_tell": 1}}, "run_times": ["a search for a fragment's layers with the learned potential PET-MAD (282 atoms): 8,415 s on 16 vCPUs (Intel Xeon).", "anneals by molecular dynamics, and relaxations with a learned potential, and not DFT, 4 runs (147 to 228 atoms): 120 to 155 s each on one shared H100.", "relaxations with a learned potential, and not DFT, 4 runs (147 to 228 atoms): 2 to 4 s each on one shared H100.", "rev-vdW-DF2 relaxation of a slab in our DFT code, 18 runs (120 to 228 atoms): 55 to 1,216 s each on 16 vCPUs (AMD EPYC, Intel Xeon).", "rev-vdW-DF2 single point on a slab in our DFT code, with a search for lower electronic states, 6 runs (120 to 228 atoms): 35 to 533 s each on 16 vCPUs (AMD EPYC).", "r²SCAN+rVV10 single point on a slab in our DFT code, with a search for lower electronic states, 5 runs (120 to 228 atoms): 195 to 613 s each on 16 vCPUs (AMD EPYC, Intel Xeon).", "optB88-vdW single point on a slab in our DFT code, with a search for lower electronic states, 5 runs (120 to 228 atoms): 39 to 73 s each on 16 vCPUs (AMD EPYC, Intel Xeon).", "RPBE single point on a slab in our DFT code, with a search for lower electronic states, 5 runs (120 to 228 atoms): 33 to 123 s each on 16 vCPUs (AMD EPYC, Intel Xeon)."]}